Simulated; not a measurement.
{"series": "Capture at the (+1/0) level of defects on a site of Sn in rutile SnO₂", "what_changes": "the atom that is put in", "about": "These values are gathered from the members' own records, and the series may have further members that aren't given here. A pair of members is compared in the methods that have both. The methods disagree on it if two put it in opposite orders, each by more than any stated margin, and it's otherwise too close to tell if one is within that margin. Signs are counted likewise. A percentage is null where the mean size is within the margin. Agreement between methods doesn't show that they're right.", "quantities": [{"quantity": "the level above the valence band, in eV"}, {"quantity": "the mean of the two charges' relaxation energies, in eV", "methods_and_checks": ["DFT, in supercells of 120 to 224 sites, with the screened hybrid HSE06, r²SCAN with 1/ε∞ of exact exchange (DD-r²SCAN), the middle-range hybrid HISS and plain r²SCAN. Each has its own band edges and its own curves, along the line between the two charges' minima. A small v is a vacancy. These missed their lab check: 20 in HSE06, mostly in GaN, were too large by 0.17 eV on average (53% of their mean), as an offset and not a factor, though changes within a host were good to 28%."], "members": [{"member": "Mg_Sn", "note": "Its own record has further notes. HSE06's, DD-r²SCAN's and r²SCAN's rest on an extended curve.", "DD-r²SCAN": 1.23, "HISS": 1.35}, {"member": "Al_Sn", "note": "Its own record has further notes. HSE06's and DD-r²SCAN's rest on an extended curve.", "DD-r²SCAN": 1.31, "HISS": 1.44}, {"member": "Si_Sn", "note": "Its own record has further notes. HSE06's and r²SCAN's rest on an extended curve.", "DD-r²SCAN": 1.29, "HISS": 1.48}, {"member": "Ca_Sn", "note": "Its own record has further notes. HSE06's and DD-r²SCAN's rest on an extended curve.", "DD-r²SCAN": 1.25}, {"member": "Sc_Sn", "note": "Its own record has further notes. HSE06's and DD-r²SCAN's rest on an extended curve.", "DD-r²SCAN": 1.33, "HISS": 1.43}, {"member": "Ti_Sn", "note": "HSE06's, DD-r²SCAN's and HISS's rest on an extended curve.", "HSE06": 1.19, "DD-r²SCAN": 1.32, "HISS": 1.44}, {"member": "V_Sn", "DD-r²SCAN": 1.08, "r²SCAN": 0.73}, {"member": "Cr_Sn", "note": "Its own record has further notes.", "DD-r²SCAN": 0.82}, {"member": "Mn_Sn", "note": "Its own record has further notes. HSE06's and DD-r²SCAN's rest on an extended curve.", "HISS": 1.28}, {"member": "Fe_Sn", "note": "Its own record has further notes.", "DD-r²SCAN": 0.82, "HISS": 0.88}, {"member": "Ni_Sn", "note": "Its own record has further notes. HSE06's rests on an extended curve."}, {"member": "Cu_Sn", "note": "Its own record has further notes. HSE06's rests on an extended curve.", "HSE06": 1.01, "DD-r²SCAN": 1.14}, {"member": "Zn_Sn", "note": "Its own record has further notes."}, {"member": "Ga_Sn", "note": "Its own record has further notes. HSE06's and DD-r²SCAN's rest on an extended curve.", "HSE06": 1.25, "HISS": 1.47}, {"member": "Y_Sn", "note": "Its own record has further notes. HSE06's and DD-r²SCAN's rest on an extended curve.", "HISS": 1.43}, {"member": "Mo_Sn", "note": "r²SCAN's rests on an extended curve.", "DD-r²SCAN": 0.9}, {"member": "Tc_Sn", "HSE06": 0.86, "DD-r²SCAN": 0.91}, {"member": "Ru_Sn", "HSE06": 0.68, "DD-r²SCAN": 0.72}, {"member": "Rh_Sn", "HSE06": 0.64, "DD-r²SCAN": 0.67, "HISS": 0.71}, {"member": "Pd_Sn", "HSE06": 0.82, "DD-r²SCAN": 1.02, "HISS": 1.14}, {"member": "Ag_Sn", "note": "Its own record has further notes.", "HSE06": 0.86, "DD-r²SCAN": 0.91, "r²SCAN": 0.7}, {"member": "In_Sn", "note": "HSE06's and DD-r²SCAN's rest on an extended curve.", "DD-r²SCAN": 1.32, "HISS": 1.41}, {"member": "Re_Sn", "HSE06": 0.9, "DD-r²SCAN": 0.96, "HISS": 1.01, "r²SCAN": 0.75}, {"member": "Os_Sn", "DD-r²SCAN": 0.73}, {"member": "Ir_Sn", "HSE06": 0.68, "DD-r²SCAN": 0.72}, {"member": "Pt_Sn", "HSE06": 0.71, "DD-r²SCAN": 0.75}, {"member": "Au_Sn", "note": "Its own record has further notes.", "HSE06": 1.15, "HISS": 1.3}, {"member": "Hg_Sn", "note": "r²SCAN's rests on an extended curve.", "HSE06": 0.86, "DD-r²SCAN": 0.92, "HISS": 1.02, "r²SCAN": 0.7}, {"member": "Bi_Sn", "note": "HSE06's, DD-r²SCAN's, HISS's and r²SCAN's rest on an extended curve.", "HSE06": 0.9, "HISS": 1.14, "r²SCAN": 0.78}]}, {"quantity": "the classical barrier to capturing an electron, in eV, where the level is in the gap and the curves give one under 2.5", "methods_and_checks": ["DFT, in supercells of 120 to 224 sites, with the screened hybrid HSE06, r²SCAN with 1/ε∞ of exact exchange (DD-r²SCAN), the middle-range hybrid HISS and plain r²SCAN. Each has its own band edges and its own curves, along the line between the two charges' minima. A small v is a vacancy. These missed their lab check: half of 16 in HSE06 were 0.12 to 2.3 eV where the measured activation energy is under 0.09, so a high one doesn't show that the real capture is slow."], "members": [{"member": "Mg_Sn", "note": "Its own record has further notes. HSE06's is 0.6 to 1.0, by where the extension begins. DD-r²SCAN's and HISS's rest on an extended curve. In HSE06 the carrier moves to other atoms on the way to the conduction band, and the curves follow it."}, {"member": "Al_Sn", "note": "Its own record has further notes. HSE06's is 0.8 to 1.2, by where the extension begins. DD-r²SCAN's and HISS's rest on an extended curve. In HSE06 the carrier moves to other atoms on the way to the conduction band, and the curves follow it."}, {"member": "Si_Sn", "note": "Its own record has further notes."}, {"member": "Ca_Sn", "note": "Its own record has further notes. HSE06's is 0.4 to 0.6, by where the extension begins. DD-r²SCAN's and HISS's rest on an extended curve. In HSE06 the range of the electron's barrier includes an extension from a point at which two orbitals seem to mix, which tends to be too high."}, {"member": "Sc_Sn", "note": "Its own record has further notes. HSE06's and DD-r²SCAN's rest on an extended curve."}, {"member": "Ti_Sn"}, {"member": "V_Sn", "r²SCAN": 0.02}, {"member": "Cr_Sn", "note": "Its own record has further notes."}, {"member": "Mn_Sn", "note": "Its own record has further notes."}, {"member": "Fe_Sn", "note": "Its own record has further notes. HSE06's, DD-r²SCAN's, HISS's and r²SCAN's rest on an extended curve."}, {"member": "Ni_Sn", "note": "Its own record has further notes."}, {"member": "Cu_Sn", "note": "Its own record has further notes. HSE06's, DD-r²SCAN's and HISS's rest on an extended curve."}, {"member": "Zn_Sn", "note": "Its own record has further notes. HSE06's, DD-r²SCAN's and HISS's rest on an extended curve."}, {"member": "Ga_Sn", "note": "Its own record has further notes. HSE06's and DD-r²SCAN's rest on an extended curve."}, {"member": "Y_Sn", "note": "Its own record has further notes. HSE06's and DD-r²SCAN's rest on an extended curve."}, {"member": "Mo_Sn", "DD-r²SCAN": 0.0, "HISS": 0.01}, {"member": "Tc_Sn", "HSE06": 0.06, "r²SCAN": 0.0}, {"member": "Ru_Sn", "r²SCAN": 0.04}, {"member": "Rh_Sn"}, {"member": "Pd_Sn"}, {"member": "Ag_Sn", "note": "Its own record has further notes. HSE06's, DD-r²SCAN's, HISS's and r²SCAN's rest on an extended curve."}, {"member": "In_Sn", "note": "HSE06's and DD-r²SCAN's rest on an extended curve."}, {"member": "Re_Sn", "HSE06": 0.08, "DD-r²SCAN": 0.01, "HISS": 0.01}, {"member": "Os_Sn", "HSE06": 0.0, "r²SCAN": 0.04}, {"member": "Ir_Sn", "HSE06": 0.08, "r²SCAN": 0.0}, {"member": "Pt_Sn"}, {"member": "Au_Sn", "note": "Its own record has further notes. HSE06's, DD-r²SCAN's, HISS's and r²SCAN's rest on an extended curve.", "HSE06": 0.01, "DD-r²SCAN": 0.04, "HISS": 0.03, "r²SCAN": 0.04}, {"member": "Hg_Sn"}, {"member": "Bi_Sn", "note": "HSE06's, DD-r²SCAN's, HISS's and r²SCAN's rest on an extended curve.", "HSE06": 0.04, "DD-r²SCAN": 0.0, "HISS": 0.0}]}, {"quantity": "the classical barrier to capturing a hole, in eV, where the level is in the gap and the curves give one under 2.5", "methods_and_checks": ["DFT, in supercells of 120 to 224 sites, with the screened hybrid HSE06, r²SCAN with 1/ε∞ of exact exchange (DD-r²SCAN), the middle-range hybrid HISS and plain r²SCAN. Each has its own band edges and its own curves, along the line between the two charges' minima. A small v is a vacancy. These missed their lab check: half of 16 in HSE06 were 0.12 to 2.3 eV where the measured activation energy is under 0.09, so a high one doesn't show that the real capture is slow."], "members": [{"member": "Mg_Sn", "note": "Its own record has further notes. DD-r²SCAN's rests on an extended curve.", "HSE06": 0.09, "DD-r²SCAN": 0.0, "HISS": 0.01}, {"member": "Al_Sn", "note": "Its own record has further notes. HSE06's and DD-r²SCAN's rest on an extended curve.", "DD-r²SCAN": 0.02, "HISS": 0.04}, {"member": "Si_Sn", "note": "Its own record has further notes. HSE06's, DD-r²SCAN's and HISS's rest on an extended curve.", "DD-r²SCAN": 0.01, "HISS": 0.02}, {"member": "Ca_Sn", "note": "Its own record has further notes. HSE06's and DD-r²SCAN's rest on an extended curve.", "DD-r²SCAN": 0.01, "HISS": 0.03}, {"member": "Sc_Sn", "note": "Its own record has further notes. HSE06's and DD-r²SCAN's rest on an extended curve.", "DD-r²SCAN": 0.02, "HISS": 0.04}, {"member": "Ti_Sn", "note": "HSE06's, DD-r²SCAN's and HISS's rest on an extended curve.", "DD-r²SCAN": 0.03, "HISS": 0.05}, {"member": "V_Sn", "HSE06": 0.03, "HISS": 0.01, "r²SCAN": 0.0}, {"member": "Cr_Sn", "note": "Its own record has further notes.", "HSE06": 0.04, "DD-r²SCAN": 0.01, "HISS": 0.06}, {"member": "Mn_Sn", "note": "Its own record has further notes. HSE06's and DD-r²SCAN's rest on an extended curve.", "DD-r²SCAN": 0.01, "HISS": 0.02}, {"member": "Fe_Sn", "note": "Its own record has further notes. DD-r²SCAN's rests on an extended curve.", "HSE06": 0.01, "DD-r²SCAN": 0.0, "HISS": 0.0, "r²SCAN": 0.03}, {"member": "Ni_Sn", "note": "Its own record has further notes.", "DD-r²SCAN": 0.0, "HISS": 0.0}, {"member": "Cu_Sn", "note": "Its own record has further notes.", "HSE06": 0.09, "DD-r²SCAN": 0.0, "HISS": 0.0}, {"member": "Zn_Sn", "note": "Its own record has further notes. HSE06's and DD-r²SCAN's rest on an extended curve.", "DD-r²SCAN": 0.0, "HISS": 0.0}, {"member": "Ga_Sn", "note": "Its own record has further notes. HSE06's and DD-r²SCAN's rest on an extended curve.", "DD-r²SCAN": 0.01, "HISS": 0.02}, {"member": "Y_Sn", "note": "Its own record has further notes. HSE06's and DD-r²SCAN's rest on an extended curve.", "DD-r²SCAN": 0.02, "HISS": 0.04}, {"member": "Mo_Sn"}, {"member": "Tc_Sn", "note": "DD-r²SCAN's and HISS's rest on an extended curve.", "r²SCAN": 0.02}, {"member": "Ru_Sn", "r²SCAN": 0.02}, {"member": "Rh_Sn", "HSE06": 0.04, "r²SCAN": 0.0}, {"member": "Pd_Sn", "note": "DD-r²SCAN's rests on an extended curve.", "DD-r²SCAN": 0.01, "HISS": 0.02}, {"member": "Ag_Sn", "note": "Its own record has further notes.", "HSE06": 0.0, "DD-r²SCAN": 0.05, "HISS": 0.02, "r²SCAN": 0.05}, {"member": "In_Sn", "note": "HSE06's and DD-r²SCAN's rest on an extended curve.", "DD-r²SCAN": 0.02, "HISS": 0.04}, {"member": "Re_Sn", "note": "HSE06's, DD-r²SCAN's and HISS's rest on an extended curve."}, {"member": "Os_Sn"}, {"member": "Ir_Sn"}, {"member": "Pt_Sn", "HSE06": 0.01, "HISS": 0.04, "r²SCAN": 0.03}, {"member": "Au_Sn", "note": "Its own record has further notes.", "r²SCAN": 0.01}, {"member": "Hg_Sn", "note": "DD-r²SCAN's rests on an extended curve.", "HSE06": 0.02, "DD-r²SCAN": 0.01, "HISS": 0.0}, {"member": "Bi_Sn"}]}]}